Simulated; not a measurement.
{"property": "capture of carriers at a defect's level", "host": "monoclinic HfO₂", "formula": "HfO2", "space_group": "P2_1/c", "defect": "Al on a site of Hf next to Y on a site of Hf", "symbol": "Al_Hf–Y_Hf", "level": "(0/-1)", "series": ["Capture at the levels of Al_Hf–Y_Hf in monoclinic HfO₂", "Capture at the (0/-1) level of Al_Hf in monoclinic HfO₂, alone and with a neighbouring defect", "Capture at the (0/-1) level of Y_Hf in monoclinic HfO₂, alone and with a neighbouring defect"], "method": "Every value is calculated by DFT, and not measured, in our plane-wave PAW DFT code. Each is under its method's name: the screened hybrid HSE06; DD-r²SCAN, which is r²SCAN with a share of 1/ε∞ = 0.22 of unscreened exact exchange; the middle-range hybrid HISS; or plain r²SCAN, whose gap is too narrow. The cell has 144 sites, on r²SCAN's lattice, with one mean-value k-point and smooth cutoffs centred on 510 eV (HSE06 and HISS) and 540 eV (DD-r²SCAN and r²SCAN). Each charge's start came from a search of many sites, shapes and spins in r²SCAN and HSE06, on an earlier build. HSE06 relaxed those starts. To find two states that a downhill path joins, one charge's structure is then given the other charge and relaxed. Each method relaxed both states at those spins, and followed each along the line through the minima, with closed shells kept unpolarised. Lower electronic states were searched for at both minima's structures, and not at the other points. The points take a looser SCF tolerance than the default, which moved a test's energy by under 0.2 meV. Where the carrier leaves its orbital on the defect, the difference of the two curves is extended as a straight line. Levels have Kumagai and Oba's correction (Phys. Rev. B 89, 195205), and count from that method's own band edges. The ions beyond the cell are added, as a second vibration that a point charge displaces, to the relaxation energies, Huang–Rhys factors, light, barriers and cross-sections. Cross-sections follow Alkauskas, Yan and Van de Walle (Phys. Rev. B 90, 075202), on each method's anharmonic curves. All take HSE06's electron–phonon coupling with the bands within 26 meV of the edge, uncorrected for the cell's charge, and a point charge's Sommerfeld factor at HSE06's harmonic mean mass. That analysis is by our own code. There is no spin–orbit coupling, dispersion term, vibrational entropy or narrowing of the gap by vibrations.", "lab_check": {"result": "This kind missed most of the marks that were set before it was compared with measurements. Only its levels passed. The figures are HSE06's, mostly for Si, Ge and GaN, and no gate oxide or silicon nitride was checked.", "levels": "Passed in HSE06 and DD-r²SCAN, and missed in the other two. 55 of 57 were found, and missed by 0.13 eV on average (10% of the gap), and by up to 0.67. DD-r²SCAN's missed by 0.13, HISS's by 0.18 and r²SCAN's by 0.28. Differences within a host missed by 0.14 eV, which is 90% of their mean size, though those over 0.2 eV had the right sign in 93% of pairs. The only three in oxides (Ga₂O₃ and ZnO) were all about 0.4 eV too shallow (34 to 71% of their depth). HSE06's gaps of GaN and AlN are 8% too narrow, and the other hybrids' 5 to 16% too wide. Oxides' gaps may be further off.", "relaxation_energies": "Missed. 20 were too large by 0.17 eV on average (53% of the measured mean), as an offset and not a factor, and the other hybrids' were larger still. In GaN about 0.07 eV of that comes from how the measured ones are defined. Changes within a host were good to 28%, and those over 0.1 eV had the right sign in 96% of pairs. Ten phonon energies were 37% too low, largely as they leave out the ions beyond the cell.", "light": "Missed. All 16 energies were too low, by 0.45 eV on average (17%; DD-r²SCAN's missed by 12% and HISS's by 11%) and by up to 1.3 in ZnO, though changes over 0.2 eV within a host all had the right sign. Ten widths in GaN were within 11% on average, but their order was unreliable.", "cross_sections": "Missed badly. 30 of 44 got a value. The 16 that release under three times their relaxation energy were off by a median factor of 10, and by up to 10⁵. The other 14 were off by a median factor of about 6,000, and by up to 10¹⁰ or more, nearly all too low, as were all 7 at attractive centres.", "barriers": "Missed. The cross-sections' own had a value for only 11, which missed by 0.02 eV on average, or as much as their size. Of the 16 classical barriers on the curves, 8 were under 0.1 eV, and the rest were 0.12 to 2.3 eV. So a high barrier or a small cross-section here doesn't show that the real capture is slow."}, "known_error": "A random sample, of 69 levels of 25 defects, was repeated in HSE06 in a cell about twice as large, at one k-point. In gaps over 2 eV the levels moved by 0.3% of the gap on average, the relaxation energies by 1.5% of their mean and the barriers by 5% of theirs. In narrower gaps those were 1.3%, 7% and 27%, the last mostly in a few cases. Cross-sections typically moved under twofold, but at worst by over 10⁵ (in Ge). By the later, fuller set of those repeats, about one in nine distances between the minima, and one in seven Huang–Rhys factors, moved by 10% or more. Searching 26 crossings in all coordinates changed their barriers by about 20% of their mean, and lowered 5 by over 0.1 eV. In a small cell, VASP's HSE06 repeated 172 sums of the two relaxation energies to 0.3% of their mean in the wider gaps, and to 0.5% in the narrower. In one more it ended in another electronic state, and was 55% higher. A barrier that rests on an extended curve is rough. Searching 61 defects again, with three times the random moves, found a lower state at 7 of their 183 stable charges (4%).", "definitions": "Q is the mass-weighted distance along the straight line from the higher charge's minimum (x = 0) to the lower's (x = 1). A charge's relaxation energy is its energy at the other's structure above its own minimum. Its phonon energy is from the cell's curvature along Q about that minimum, and its Huang–Rhys factor counts the phonons in its relaxation. A barrier on the curves is the least classical energy at which the two states meet, with the carrier at its band's edge. Tunnelling or a crossing off the line can make a real activation energy far lower, and a repulsive centre's field adds to it. Marcus's is (released − λ)²/4λ, for the mean relaxation energy λ, where the two are within twofold. A capture is inverted if it releases more than the final charge's relaxation energy. Light's energies are vertical ones, between the level and that band's edge. They're given where they lie in the gap and both charges keep the carrier on the defect, and don't show that it glows. A width is at half height, for a Gaussian. It takes one vibration along the line for all those in the cell, and so is narrower than they would give wherever soft and stiff ones both take part. A cross-section is for direct capture by many phonons alone, into one final structure, and is the coefficient over √(3kT/m), with the density-of-states mass. It leaves out capture through excited or hydrogen-like states, other vibrations, Auger capture and light, so a real one can be far larger. The carrier is taken to be in its band, though many oxides trap holes by themselves. A host's atom between the sites, with an empty site beside it, has sometimes just swung aside by about 1 Å, with its bonds whole. A small v is a vacancy.", "notes_with_values_in_HSE06_unless_they_name_another_method": ["In this host HSE06 traps a hole with no defect, about 0.11 eV from its band's edge. So a defect binds one only by as much as its level is deeper than that.", "Some of these results are doubtful; see the notes after them."], "band_gap_eV": {"HSE06": 5.72, "DD-r²SCAN": 6.58, "HISS": 6.58, "r²SCAN": 4.59}, "level_above_valence_band_eV": {"HSE06": 1.68, "DD-r²SCAN": 1.95, "HISS": 2.3, "r²SCAN": 0.61}, "distance_between_the_minima_u½Å": {"HSE06": 4.02, "DD-r²SCAN": 4.01, "HISS": 4.02, "r²SCAN": 4.28}, "longest_move_of_an_atom_Å": {"HSE06": 0.55, "DD-r²SCAN": 0.55, "HISS": 0.57, "r²SCAN": 0.56}, "part_of_each_relaxation_energy_from_ions_beyond_the_cell_eV": 0.28, "states": [{"charge": 0, "net_spin_μB": 0, "structure_in_HSE06": "One O lies between the sites, with 1 O at 1.46 Å, 1 Al at 1.89 Å and 2 Hf at 2.21 to 2.86 Å. One Al lies 0.47 Å from a 7-fold site of Hf, with 5 O at 1.79 to 2.00 Å. One Y lies on a 7-fold site of Hf, with 6 O at 2.14 to 2.30 Å. A 3-fold site of O is empty, 1.12 Å from the O, 2.41 Å from the Al and 2.08 Å from the Y.", "relaxation_is_a_rough_one_from_an_extended_curve_in": "HSE06 and DD-r²SCAN", "relaxation_energy_eV": {"HSE06": 2.64, "DD-r²SCAN": 2.75, "HISS": 3.17, "r²SCAN": 1.25}, "phonon_energy_meV": {"HSE06": 64, "DD-r²SCAN": 63, "HISS": 69, "r²SCAN": 56}, "Huang_Rhys_factor": {"HSE06": 40.0, "DD-r²SCAN": 42.0, "HISS": 45.0, "r²SCAN": 21.0}}, {"charge": -1, "net_spin_μB": 1, "structure_in_HSE06": "One Al lies 0.33 Å from a 7-fold site of Hf, with 6 O at 1.85 to 2.16 Å. One Y lies on a 7-fold site of Hf, with 7 O at 2.14 to 2.52 Å. Those two atoms are 3.93 Å apart.", "relaxation_energy_eV": {"HSE06": 4.23, "DD-r²SCAN": 4.39, "HISS": 4.62, "r²SCAN": 3.95}, "phonon_energy_meV": {"HSE06": 35, "DD-r²SCAN": 36, "HISS": 36, "r²SCAN": 30}, "Huang_Rhys_factor": {"HSE06": 120.0, "DD-r²SCAN": 120.0, "HISS": 120.0, "r²SCAN": 120.0}}], "electron_capture": {"reaction": "Al_Hf–Y_Hf(0) + e⁻ → Al_Hf–Y_Hf(-1)", "centre": "neutral", "energy_released_eV": {"HSE06": 4.04, "DD-r²SCAN": 4.63, "HISS": 4.28, "r²SCAN": 3.97}, "barrier_rests_on_an_extended_curve_in": "HSE06, DD-r²SCAN and HISS", "barrier_on_the_curves_eV": {"HSE06": 0.0, "DD-r²SCAN": 0.01, "HISS": 0.01, "r²SCAN": 0.0}, "Marcus's_barrier_eV": {"HSE06": 0.03, "DD-r²SCAN": 0.08, "HISS": 0.01}, "emitted_light_eV": {"DD-r²SCAN": 0.24}, "no_cross_section": "No usable electron–phonon coupling was obtained."}, "hole_capture": {"reaction": "Al_Hf–Y_Hf(-1) + h⁺ → Al_Hf–Y_Hf(0)", "centre": "attractive", "energy_released_eV": {"HSE06": 1.68, "DD-r²SCAN": 1.95, "HISS": 2.3, "r²SCAN": 0.61}, "barrier_rests_on_an_extended_curve_in": "r²SCAN", "Marcus's_barrier_eV": {"HSE06": 0.22, "DD-r²SCAN": 0.18, "HISS": 0.16}, "absorbed_light_that_frees_the_carrier_eV": {"DD-r²SCAN": 6.34, "r²SCAN": 4.56}, "doubts_on_the_cross_section": "The coupling along the line is very weak, as it is where symmetry forbids it, so other vibrations, or a band just past the edge, may carry the capture. The coupling was taken at a minimum beyond the stretch over which the curves follow one orbital, so it may be another orbital's. An attractive centre often captures much faster through its hydrogen-like states.", "direct_multiphonon_cross_section_at_300_K_cm²": {"HSE06": 3.8e-18, "DD-r²SCAN": 4.3e-17, "HISS": 1.5e-17, "r²SCAN": 2e-21}, "its_range_among_the_hybrids_in_decades": 1.1, "in_HSE06": {"coupling_eV_per_u½Å": 0.0017, "coupling_taken_at": "Al_Hf–Y_Hf(0)", "Sommerfeld_factor_at_300_K": 15.0, "coefficient_at_300_K_cm³_per_s": 2.5e-11, "cross_section_cm²": {"150 K": 4.7e-19, "450 K": 1.1e-17}, "its_activation_energy_near_300_K_eV": 0.08}}, "agreement_between_methods": {"the_level_lies": {"in the gap's lower half": "HSE06, DD-r²SCAN, HISS and r²SCAN"}, "the_lower_barrier_on_the_curves_is": {"the electron's": "HSE06, DD-r²SCAN, HISS and r²SCAN"}, "the_electron's_capture_is": {"not inverted": "HSE06 and HISS", "inverted": "DD-r²SCAN and r²SCAN"}, "the_hole's_capture_is": {"not inverted": "HSE06, DD-r²SCAN, HISS and r²SCAN"}, "range_of_λ_among_the_hybrids_as_percent_of_its_mean": 13}, "atoms_in_HSE06": {"orbital_that_takes_the_carrier": "By Löwdin's projections at x = 0.4 and one k-point, which can make like atoms differ, it has 45% on O1 (mostly p) and 41% on O2 (mostly p), and 1% on the half of the atoms that is furthest from the defect.", "bonds_and_near_distances_that_change_most_Å_from_0_to_-1": ["O1–O2 1.456 → 2.172", "O1–Y1 3.195 → 2.524", "O1–Hf2 2.862 → 3.164", "O12–Al1 2.425 → 2.161", "Hf3–O2 2.260 → 2.127", "Hf2–O2 2.255 → 2.149"], "columns": "atom | place at x = 0, in Å from the defect's middle | move to x = 1, in Å | moments at x = 0 and 1, in μB | Bader charges likewise", "nearest_atoms": ["O1 | -0.93 -0.10 -0.47 | 0.51 0.14 0.12 | 0.00 0.51 | -0.81 -1.15", "Al1 | -1.03 -1.59 0.69 | 0.01 0.17 -0.01 | 0.00 0.01 | 2.59 2.59", "Y1 | 1.86 1.38 0.04 | -0.13 -0.06 -0.01 | 0.00 0.02 | 2.25 2.27", "O2 | -2.17 -0.04 -1.23 | -0.17 0.06 -0.13 | 0.00 0.40 | -0.77 -1.12", "O3 | 0.63 -2.29 0.70 | -0.02 -0.01 0.04 | 0.00 0.01 | -1.49 -1.46", "O4 | -2.11 -2.73 1.65 | 0.02 0.01 -0.01 | 0.00 0.00 | -1.51 -1.49", "O5 | -0.35 -0.55 2.15 | 0.02 -0.02 0.12 | 0.00 0.01 | -1.46 -1.45", "O6 | -1.75 -2.58 -0.88 | 0.01 0.06 0.00 | 0.00 0.00 | -1.48 -1.47", "O7 | 0.57 2.92 0.78 | 0.01 0.04 0.00 | 0.00 0.00 | -1.37 -1.37", "O8 | 2.52 -0.15 1.48 | 0.00 -0.01 0.01 | 0.00 0.00 | -1.42 -1.42", "Hf1 | -0.65 1.05 -2.34 | -0.03 -0.09 0.07 | 0.00 0.00 | 2.74 2.75", "O9 | 3.43 2.55 -1.02 | -0.03 -0.03 0.01 | 0.00 0.00 | -1.41 -1.42", "O10 | 1.02 2.03 -1.91 | -0.02 0.01 -0.02 | 0.00 0.00 | -1.38 -1.37", "O11 | 2.99 2.47 1.69 | -0.02 -0.01 0.00 | 0.00 0.00 | -1.41 -1.41", "O12 | -2.75 -0.07 1.46 | 0.13 -0.08 -0.09 | 0.00 0.00 | -1.42 -1.46", "Hf2 | -3.29 1.41 0.08 | 0.04 -0.04 -0.05 | 0.00 0.00 | 2.77 2.78", "Hf3 | -2.86 -1.69 -2.61 | 0.01 0.05 0.02 | 0.00 0.01 | 2.76 2.76"]}, "curves_in_HSE06": {"columns": "x | Q in u½Å | the cell's energy in eV above its own minimum, of Al_Hf–Y_Hf(0) | of Al_Hf–Y_Hf(-1). Brackets mark a point that the curve leaves out, as one charge's electrons are changing their state there or before it, and a dash one that wasn't obtained.", "points": ["-0.45 | -1.79 | 2.661 | –", "-0.35 | -1.42 | 1.450 | –", "-0.25 | -1.01 | 0.634 | –", "-0.16 | -0.66 | 0.244 | (4.436)", "0.00 | 0.00 | 0.000 | (3.944)", "0.20 | 0.80 | 0.234 | 2.345", "0.40 | 1.61 | 0.746 | 1.158", "0.60 | 2.41 | 1.327 | 0.455", "0.80 | 3.22 | 1.822 | 0.103", "1.00 | 4.02 | (2.152) | 0.000", "1.23 | 4.94 | (2.340) | 0.116", "1.52 | 6.14 | (2.542) | 0.593", "1.81 | 7.27 | – | 1.427", "2.07 | 8.34 | – | 2.832"]}, "host_crystal": {"primitive_cell_Å": ["5.1136 0.0000 -0.0068", "0.0000 5.1816 0.0000", "-0.8647 0.0000 5.2237"], "supercell_matrix": [[-1, 2, -1], [1, 2, 1], [2, -1, -1]], "nearest_image_Å": 12.4, "means_over_directions_in_r²SCAN": {"optical_permittivity": 4.55, "static_permittivity": 17.6, "mean_longitudinal_optical_phonon_meV": 83}, "masses_of_one_band_and_valley_in_HSE06": {"electron": {"density_of_states": 1.6, "harmonic_mean": 1.3}, "hole": {"density_of_states": 3.1, "harmonic_mean": 2.7}}}, "notes_on_the_results": {"notes_with_values_in_HSE06_unless_they_name_another_method": ["At the other charge's structure Al_Hf–Y_Hf(0) has a lower electronic state than the one whose values are given: by 0.93 eV in HISS (net spin 2 μB) and 0.42 eV in r²SCAN (net spin 2 μB).", "Al_Hf–Y_Hf(-1) is never the lowest charge (a negative U), by at least 0.19 eV: 0 and -2 are equal at 1.49 eV from the valence band's edge.", "In HSE06 and HISS the carrier changes its orbital on the defect between the minima. The curves keep to one orbital, so barriers beyond that change are less sure.", "In r²SCAN the relaxation energy of Al_Hf–Y_Hf(0) is from a calculated point that the curves leave out, where the carrier has partly spread. The extended curve passes above it, at 2.04 eV, since the spreading lowers that point and the extension can overshoot, so the hole's barrier is rough."]}, "run_times": ["HSE06 relaxation and search for lower electronic states in our DFT code, 3 runs (144 atoms): 35 to 45 s each on one H100.", "HSE06 in our DFT code: both charges' relaxations, the points of both curves, and the searches for lower electronic states (144 atoms): 297 s on one H100.", "HSE06 relaxation of the perfect supercell, and band edges in the primitive cell, in our DFT code (144 atoms): 19 s on one H200.", "HSE06 electron–phonon couplings with the band edges in our DFT code (144 atoms): 91 s on one H100.", "DD-r²SCAN in our DFT code: both charges' relaxations, the points of both curves, and the searches for lower electronic states (144 atoms): 380 s on one H100.", "DD-r²SCAN relaxation of the perfect supercell, and band edges in the primitive cell, in our DFT code (144 atoms): 17 s on one H200.", "HISS in our DFT code: both charges' relaxations, the points of both curves, and the searches for lower electronic states (144 atoms): 410 s on one H100.", "HISS relaxation of the perfect supercell, and band edges in the primitive cell, in our DFT code (144 atoms): 49 s on one H200.", "r²SCAN in our DFT code: both charges' relaxations, the points of both curves, and the searches for lower electronic states (144 atoms): 1,262 s on 32 vCPUs (Intel Xeon 6975P-C).", "r²SCAN relaxation of the perfect supercell, and band edges in the primitive cell, in our DFT code (144 atoms): 20 s on 32 vCPUs (AMD EPYC)."]}